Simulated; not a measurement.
{"formula": "MgZn4Al2", "space_group": "I4/mmm", "property": "plasma frequency and Fermi velocity", "method": {"name": "r²SCAN", "program": "The DFT code and BoltzTraP2 26.3.1", "known_error": "In our tests on 28 metals, its plasma frequencies missed the measured ones by 13% in the median and were mostly too high, most of all in the magnets Fe and FeSn, at 1.7 and 2.6 times the measured."}, "notes": ["BoltzTraP2 interpolated the bands from 434 irreducible k-points. The sums over the Fermi surface are at 300 K, without spin–orbit coupling. The plasma frequency is Drude's, unscreened. All electrons are taken to have one mean free path λ, which isn't calculated. Correlations that make electrons heavier are left out."], "values": {"plasma_frequency_eV": 7.67, "rms_fermi_velocity_1e5_m_per_s": 11.6, "resistivity_times_mean_free_path_1e-16_ohm_m2": 10.3, "lowest_plasma_frequency_eV": 7.5, "highest_plasma_frequency_eV": 7.76, "resistivity_times_mean_free_path_along_best_axis_1e-16_ohm_m2": 10.3, "resistivity_times_mean_free_path_along_worst_axis_1e-16_ohm_m2": 10.3}, "structure": {"cell": {"a": 6.6, "c": 5.144}, "sites": [["Mg", "2a", 0, 0, 0], ["Zn", "8h", 0.3052, 0.3052, 0], ["Al", "4d", 0, 0.5, 0.25]], "relaxed_in": "r²SCAN", "starting_structure": "a calculated one from the Alexandria database"}, "ground_state": {"method": "r²SCAN", "program": "dft", "energy_above_hull_meV_per_atom": 83, "magnetic_order": "none"}, "notes_on_the_results": {"notes": ["The plasma frequency is 7.76 eV in the ab plane and 7.50 along c, with a root mean square of 7.67. On their own k-mesh, these sums have 0.27 states per eV and atom at the Fermi level.", "The remaining notes are on the crystal's structure and ground state.", "The crystal's relaxation began in space group C2/m with 7 atoms in the primitive cell, and ended within 0.03 Å of the higher symmetry of space group I4/mmm."]}, "run_times": {"this_property": ["r²SCAN single point with band energies, 2 runs (7 atoms, 360 k-points): 11 s (bands at 75 k-points) and 17 s (bands at 196 k-points) on 4 vCPUs (Intel Xeon).", "r²SCAN single point with band energies, 3 runs (7 atoms, 360 k-points): from 7 s to 7 s (both of those: bands at 320 k-points) on 16 vCPUs (AMD EPYC), summing to 21 s.", "BoltzTraP2, band interpolation and Boltzmann transport, 3 runs (7 atoms): from 11 s (6 bands, 196 irreducible k-points) to 18 s (6 bands, 434 irreducible k-points) on 4 vCPUs (AMD EPYC), summing to 42 s.", "Together these used 10 vCPU-minutes."]}}